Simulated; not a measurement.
{"formula": "Li3TaO4", "space_group": "I4/mmm", "property": "band gap", "method": {"name": "HSE06, without phonons or spin–orbit coupling, but for the values that name the coupling", "program": "dft", "known_error": "In our tests on 25 oxides of early transition metals to which it gave 2 to 4 eV, HSE06 missed the measured gap, mostly an edge of absorption, by 0.4 eV on average, and was usually too wide."}, "notes": ["The change that spin–orbit coupling makes to the gap is from HSE06 made self-consistent with it.", "Coordinates of k are in the reciprocal axes of the conventional cell."], "caution": "The crystal's structure or ground state is in some doubt; see the notes after the results.", "values": {"band_gap_eV": 3.07, "gap_type": "indirect", "valence_top_at": "zone-boundary point k = (0.5, 0.5, 0)", "conduction_bottom_at": "Γ", "least_direct_gap_eV": 3.22, "least_direct_gap_at": "Γ", "band_gap_with_spin_orbit_eV": 3.07, "least_direct_gap_with_spin_orbit_eV": 3.19}, "measured": ["Measured on Li3TaO4 (alloy, Fm-3m): band gap 4.65 eV.", "Measured on Li3TaO4 (alloy, Fm-3m): smallest direct gap 4.95 eV (diffuse reflectance)."], "structure": {"cell": {"a": 4.089, "c": 8.518}, "sites": [["Li", "2a", 0, 0, 0], ["Li", "4d", 0, 0.5, 0.25], ["Ta", "2b", 0, 0, 0.5], ["O", "4c", 0, 0.5, 0], ["O", "4e", 0, 0, 0.2749]], "relaxed_in": "r²SCAN", "starting_structure": "a calculated one from the Materials Project"}, "ground_state": {"method": "r²SCAN", "program": "dft", "energy_above_hull_meV_per_atom": 60, "band_gap_eV": 2.09, "band_gap_with_spin_orbit_eV": 2.08, "magnetic_order": "none"}, "notes_on_the_results": {"notes": ["The remaining notes are on the crystal's structure and ground state.", "The crystal lies 60 meV per atom above another structure of this formula, a measured one (COD 2202041) in space group C2/c."]}, "run_times": {"this_property": ["HSE06 single point with band energies, 2 runs (8 atoms): 6 s (75 k-points, bands at 2 k-points) and 9 s (147 k-points, bands at 6 k-points) on 16 vCPUs (AMD EPYC).", "HSE06+SOC single point with band energies (8 atoms, 75 k-points, bands at 2 k-points): 21 s on 16 vCPUs (AMD EPYC).", "Together these used 9.6 vCPU-minutes."]}}